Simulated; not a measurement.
{"formula": "Ca4PdAu2", "space_group": "R-3m", "property": "electric field gradients and quadrupole couplings", "method": {"name": "r²SCAN", "program": "our DFT code", "known_error": "These runs use's own PAW data, which differ from the ground state's."}, "notes": ["The gradients are for atoms at rest. Vzz is the tensor's principal value of largest size. A coupling is the size of eQVzz/h, for the isotope's tabulated quadrupole moment Q (Stone, IAEA, INDC(NDS)-0833, 2021). A site's number counts its element's sites in the structure's order.", "Spin–orbit coupling is left out, which can move the gradients at and beside Au. In our tests it moved some heavy elements' by next to nothing, and Bi's in Bi₂Se₃ by over half."], "caution": "Some of these results are doubtful; see the notes after them.", "structure": {"cell": {"a": 5.033, "c": 24.916}, "sites": [["Ca", "6c", 0, 0, 0.1238], ["Ca", "6c", 0, 0, 0.3734], ["Pd", "3a", 0, 0, 0], ["Au", "6c", 0, 0, 0.2496]], "relaxed_in": "r²SCAN", "starting_structure": "a calculated one from the Alexandria database"}, "values": {"sites": {"Ca1": {"Vzz_1e21_V_per_m2": -1.61, "asymmetry": 0.0, "isotope": "43Ca", "quadrupole_coupling_size_MHz": 1.59, "highest_NQR_line_MHz": 0.341}, "Ca2": {"Vzz_1e21_V_per_m2": 1.61, "asymmetry": 0.0, "isotope": "43Ca", "quadrupole_coupling_size_MHz": 1.59, "highest_NQR_line_MHz": 0.34}, "Pd": {"Vzz_1e21_V_per_m2": -1.12, "asymmetry": 0.0, "isotope": "105Pd", "quadrupole_coupling_size_MHz": 17.9, "highest_NQR_line_MHz": 5.36}, "Au": {"Vzz_1e21_V_per_m2": -5.23, "asymmetry": 0.0, "Vzz_axis": "along c (towards a neighbouring Ca)", "isotope": "197Au", "quadrupole_coupling_size_MHz": 69.2, "highest_NQR_line_MHz": 34.6}}}, "ground_state": {"method": "r²SCAN", "program": "our DFT code", "energy_above_hull_meV_per_atom": 44, "magnetic_order": "none"}, "notes_on_the_results": {"notes": ["By Löwdin's projections in our DFT code, Au's d orbitals hold 9.69 electrons, and dxy + dx²−y² − (dxz + dyz)/2 − dz² is 0.00, with z along the axis of Vzz. These counts move charge from anions to cations, so they compare only between sites with like neighbours, and to about 0.03 electron. A positive imbalance makes Vzz more positive, but uneven p orbitals, which aren't counted, often outweigh it.", "The gradient at Pd is what is left of large parts that cancel. In our repeats of gradients over 0.3 × 10²¹ V/m² that passed our other checks, our DFT code's and VASP's sizes differed by over a quarter at 3 of 36 sites of Pd.", "The gradient at Au is less sure than the known error says. Those of linear gold(I) were 11 to 38% too small, and those of square-planar gold(III) up to 1.9 mm/s off, most of all where the measured one is near zero.", "At Ca1, Ca2 and Pd, a coarser mesh of k-points may change the gradient by up to a quarter, or by 0.04 × 10²¹ V/m² where it is small."]}, "run_times": {"this_property": ["Our DFT code, r²SCAN single point with electric field gradients (7 atoms, 2,048 k-points): 95 s on 4 vCPUs (Intel Xeon).", "Our DFT code, r²SCAN single point with electric field gradients on a coarser k-mesh as a check (7 atoms, 1,323 k-points): 49 s on 4 vCPUs (Intel Xeon).", "Our DFT code, r²SCAN single point (7 atoms, 500 k-points): 19 s on 4 vCPUs (AMD EPYC).", "Together these used 11 vCPU-minutes."]}}